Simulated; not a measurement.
{"formula": "NaLuS2", "space_group": "R-3m", "property": "point defect", "of": {"defect": "F on S's site"}, "method": {"name": "r²SCAN supercell at one k-point, searched from several starting structures in PBEsol, corrected for its size, and set against HSE06's band edges", "program": "VASP 6.6.1, with our DFT code for the band edges and the permittivity, and pydefect 0.10.1 for the correction"}, "notes": ["Charges from +1 to −1 were calculated, in a supercell of 48 atoms whose images lie 10.4 Å apart. There, at one mean-value k-point, away from Γ, VASP relaxed ten defect structures with PBEsol, and then, with r²SCAN, the best at each charge that the defect held. A relaxation stops, often at its first step in the second functional, once it is predicted to gain under 4 meV more in the first or 8 meV in the second, and that gain is counted. One that runs out of steps may have up to 50 meV left. The size correction (after Kumagai and Oba) uses a static permittivity of 8.2 to 14.1 by axis.", "The remaining notes are on the crystal's structure and ground state.", "The gap in r²SCAN is typically 20 to 30% too narrow, by our tests."], "caution": "Some of these results are doubtful; see the notes after them.", "values": {"host_band_gap_eV": 3.28, "stable_charges": [1, 0], "further_charges_may_be_stable": true, "transition_levels": [{"charges": "+1/0", "above_valence_band_eV": 3.23, "below_conduction_band_eV": 0.05, "kind": "shallow donor"}], "formation_energy_with_fermi_level_at_valence_band_top_eV": {"+1": -2.15, "0": 1.08}, "formation_energy_with_fermi_level_in_mid_gap_eV": -0.51, "growth_for_these_energies": {"favours_the_defect": "most", "chemical_potentials_from_elements_at_0_K_eV": {"F": -5.93, "S": -4.21}, "in_equilibrium_with": ["elemental Lu", "elemental Na", "solid NaLuF₄ (structure by analogy)"]}}, "structure": {"cell": {"a": 3.886, "c": 19.825}, "sites": [["Na", "3a", 0, 0, 0], ["Lu", "3b", 0, 0, 0.5], ["S", "6c", 0, 0, 0.2414]], "relaxed_in": "r²SCAN", "starting_structure": "a measured one from the Crystallography Open Database"}, "ground_state": {"method": "r²SCAN", "program": "our DFT code", "energy_above_hull_meV_per_atom": 0, "magnetic_order": "none"}, "notes_on_the_results": {"notes": ["Aligned by the mean electrostatic potential, HSE06's valence-band top lies 0.40 eV below r²SCAN's, and its conduction-band bottom 0.20 eV above r²SCAN's, whose gap is 2.68 eV with the supercell's settings. Unless it is said below, a deep level stays put while those edges move, so its depth changes by that edge's shift.", "The level (+1/0) is shallow: no deeper state of its electron was found by a search that began in PBEsol, and a hydrogen-like model with a calculated band mass of 0.51 free-electron masses binds it by roughly 0.05 eV.", "At a charge of +1, it has 3 Lu at 2.39 to 2.45 Å, where S had 3 Lu at 2.69 Å and 3 Na at 2.89 Å (of which 3 Na are now 3.49 to 3.54 Å away), and lies 0.7 Å off the site.", "At a charge of −1 the extra electrons spread widely from each of the search's usual starting structures that settled in PBEsol, whose conduction band lies too low. So four distorted starting structures were relaxed again at a k-point where that band lies 0.33 eV higher. None gave a settled structure with those electrons localised in the gap. A DX centre isn't ruled out.", "F₂ is taken as no richer than at 1000 K and 1 bar, and all else is at 0 K. With the Fermi level less than 2.15 eV above the valence-band top its energy is below zero, so it would form until it had pushed the Fermi level back.", "Only the nearest neighbours are listed, so longer bonds may be left out. HSE06 often makes so wide a gap too narrow, by a few tenths of an eV or, in the widest, by over 2 eV, so levels may lie further from one edge or both than is given, and one just inside the true gap may be missed. The edges' error also passes into the formation energies of charged states, and of those with a shallow or localised carrier."], "on_the_method": {"known_error": "Twenty donors' levels were 0.15 eV from measured ones on average, but the seven deeper than 0.1 eV were 0.4 off and the worst 1.4; formation energies were 0.5 eV off for Schottky and Frenkel pairs, nearly all in halides, and a like calculation of neutral oxygen vacancies was 0.8 eV off."}}, "run_times": {"this_property": ["Our DFT code, r²SCAN single point (4 atoms, 108 k-points): 4 s on 4 vCPUs (Intel Xeon).", "Our DFT code, HSE06 single point (4 atoms, 108 k-points): 8 s on 16 vCPUs (AMD EPYC).", "Our DFT code, r²SCAN single point with band energies (4 atoms, 256 k-points, bands at 4 k-points): 8 s on 4 vCPUs (Intel Xeon).", "Our DFT code, r²SCAN DFPT Γ-point phonons, permittivity and Born charges with their ground state (4 atoms, 108 k-points, further k-points of its own for the field's response): 42 s on 4 vCPUs (Intel Xeon).", "pydefect, finite-size charge corrections, 9 runs: 2 to 3 s each on 4 vCPUs, summing to 19 s.", "Its runs, timed or not, include those on the perfect crystal, and any on an element, but not those behind its hull of competing phases."]}}